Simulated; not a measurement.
{"material": "amorphous Si₃₁Ge₇Te₆₂", "family": "selector and phase-change alloys", "design": {"base": "Te", "second": "Si", "second_percent": 31, "third": "Ge", "third_percent": 7, "fourth": null, "fourth_percent": 0}, "nominal_atomic_percent": {"Ge": 7.0, "Si": 31.0, "Te": 62.0}, "method": "One cell of this glass, which learned potentials quenched from the melt and DFT then relaxed. One cell's values scatter about the glass's. The melts were cooled under a load, which was chosen to bring six trial glasses near their measured densities. So fast a quench leaves more disorder than a real glass has, and the composition may really crystallise or unmix. VASP then calculated the cells in r²SCAN+rVV10 at one k-point, without spin. A cell counts as relaxed if no force is over 0.15 eV/Å. A learned potential proposes how the ions follow a strain or a field, and directions in which it slides are pinned. That can leave one cell's modulus a fifth too high. The moduli are Voigt's averages, an upper bound. Neighbours are counted within 0.4 Å of the sum of their covalent radii but not across four-membered rings, and their means are over the atoms. The mean bond length averages each kind of bond's median. The formation energy is from the elements' crystals and molecules, whose runs had their own cutoff and k-meshes, with no correction. The electrons' responses are plain r²SCAN's. The spectrum is of independent electrons on a finer mesh, with the empty bands raised by HSE06's shift. Tauc's line is fitted where α is 100,000 to 400,000 per cm. The index is at 1550 nm, from that spectrum alone. The index leaves out the defects' absorption, below the Tauc gap or under 0.25 eV in r²SCAN. A nearly gapless cell's index can be a fifth from the others'.", "check_against_measurements": {"summary": "Against measurements on chalcogenide films and glasses, this method's mean error, and its root-mean-square error in a change, were: density 3% low and 4% (32 cases, and 1 with no value); Young's modulus 14% low and 20% (32 cases); index 7% high and 11% (18 cases); dielectric constant κ 4% high and 24% (8 cases, and 2 with no value); Tauc gap 22% low and 29% (27 cases). Over amorphous materials of all sorts, they were 1% high and 2% for 50 bond lengths, and 1% high and 13% for 53 coordination numbers. Between like materials the Tauc gap did no better than predicting no change. There were too few cases to judge dielectric constant κ. No formation energy or thermal conductivity was compared.", "properties": {"density": {"bar": "met", "least_change_taken_as_resolved": "10%"}, "Young's modulus": {"bar": "missed, with an error in a change of 20%, against a bar of 13% and 44% for predicting no change", "least_change_taken_as_resolved": "22%"}, "refractive index": {"bar": "missed, with an error in a change of 11%, against a bar of 3.5% and 22% for predicting no change", "least_change_taken_as_resolved": "13%"}, "mean bond length": {"bar": "missed, with an error in a change of 2.7% among films, against a bar of 2% and 22% for predicting no change", "least_change_taken_as_resolved": "4%"}, "mean coordination number": {"bar": "missed, with an error in a change of 13% (15% among films), against a bar of 10% and 69% for predicting no change", "least_change_taken_as_resolved": "17%"}}, "failed": {"Tauc gap, between like materials": "an error in a change of 29%, against a bar of 9% and 24% for predicting no change"}}, "atoms_in_the_cell": {"Ge": 7, "Si": 31, "Te": 62}, "density_g_per_cm3": 4.404, "youngs_modulus_gpa": 14.747, "mean_coordination": 2.76, "mean_bond_length_angstrom": 2.553, "formation_energy_ev_per_atom": 0.021, "static_dielectric_constant": 10.292, "refractive_index": 2.966, "tauc_gap_ev": 1.22, "bulk_modulus_gpa": 12.652, "shear_modulus_gpa": 5.647, "electronic_dielectric_constant": 8.058, "hse06_gap_between_levels_at_gamma_ev": 1.014, "failures": [], "structure_from_the_learned_potential": {"cubic_cell_side_angstrom": 15.119, "positions_angstrom": {"Ge": [[5.269, 13.392, 11.828], [5.963, 8.051, 8.227], [6.75, 5.526, 11.014], [11.171, 11.713, 8.065], [10.59, 5.757, 14.296], [3.629, 4.898, 1.107], [12.852, 4.378, 2.242]], "Si": [[3.547, 10.036, 12.529], [9.212, 6.582, 8.812], [6.176, 4.994, 6.668], [0.101, 9.111, 10.832], [0.616, 8.826, 8.472], [0.552, 12.58, 12.672], [11.929, 8.035, 1.311], [1.537, 6.981, 13.259], [14.868, 12.21, 6.975], [14.308, 12.561, 10.777], [4.665, 10.873, 14.439], [2.713, 10.335, 5.479], [4.875, 13.194, 14.176], [13.442, 4.353, 4.593], [7.523, 3.724, 14.548], [10.637, 2.191, 12.627], [1.255, 10.311, 12.583], [13.269, 14.845, 13.364], [13.143, 6.121, 7.886], [8.043, 12.347, 13.856], [5.029, 10.784, 5.125], [7.922, 12.532, 4.054], [4.194, 2.649, 4.829], [10.603, 4.901, 1.432], [8.479, 11.795, 6.221], [13.292, 2.311, 5.836], [1.9, 14.557, 12.733], [0.692, 2.413, 3.3], [7.394, 2.98, 6.429], [10.715, 11.672, 1.651], [3.869, 8.744, 2.438]], "Te": [[7.963, 6.921, 6.518], [10.287, 10.129, 6.014], [8.116, 2.101, 12.681], [0.975, 12.878, 9.083], [12.726, 10.229, 2.223], [11.499, 13.678, 2.949], [14.729, 6.779, 11.639], [7.799, 8.061, 10.337], [3.599, 0.135, 10.989], [2.945, 14.544, 15.026], [11.388, 0.802, 14.607], [3.246, 1.786, 7.041], [0.785, 8.973, 14.667], [12.772, 13.541, 6.83], [11.272, 1.168, 10.358], [0.042, 1.18, 12.491], [11.5, 7.674, 9.09], [8.977, 14.697, 3.324], [9.702, 3.806, 5.84], [9.168, 13.593, 7.767], [8.057, 6.079, 13.884], [5.454, 12.999, 3.968], [7.007, 10.021, 14.102], [1.804, 8.521, 3.94], [0.822, 4.626, 4.48], [6.497, 1.743, 4.426], [14.189, 12.946, 14.698], [11.014, 1.326, 6.191], [4.596, 7.36, 0.518], [10.522, 11.96, 14.226], [4.905, 5.398, 8.784], [14.109, 9.811, 6.826], [1.571, 12.599, 5.242], [13.984, 6.57, 1.41], [3.676, 7.587, 11.923], [1.579, 4.777, 14.371], [8.537, 10.689, 2.43], [7.877, 13.353, 11.507], [6.899, 13.981, 0.285], [2.974, 9.466, 7.851], [14.311, 2.47, 1.252], [8.894, 4.328, 9.812], [4.551, 11.24, 10.581], [3.058, 1.725, 2.757], [5.078, 3.352, 14.458], [5.231, 15.086, 7.546], [5.902, 8.746, 3.968], [11.215, 8.252, 14.032], [13.026, 10.392, 10.879], [14.625, 2.516, 7.944], [8.8, 3.164, 1.587], [11.932, 4.365, 12.608], [4.54, 5.186, 4.734], [6.284, 11.018, 7.317], [7.112, 1.725, 8.601], [12.674, 4.006, 9.136], [14.785, 0.6, 4.755], [12.327, 6.403, 5.516], [12.02, 13.777, 11.311], [0.551, 6.384, 7.924], [10.018, 7.021, 2.656], [3.417, 11.028, 1.49]]}}, "structure_relaxed_by_dft": {"cubic_cell_side_angstrom": 15.187, "positions_angstrom": {"Ge": [[5.239, 13.487, 11.865], [5.973, 8.055, 8.328], [6.844, 5.552, 11.121], [11.349, 11.686, 8.052], [10.672, 5.752, 14.37], [3.654, 4.968, 1.141], [12.919, 4.398, 2.259]], "Si": [[3.553, 10.124, 12.584], [9.249, 6.592, 8.829], [6.235, 4.977, 6.758], [0.087, 9.154, 10.886], [0.59, 8.891, 8.527], [0.503, 12.604, 12.705], [11.991, 8.078, 1.329], [1.56, 7.043, 13.3], [14.915, 12.291, 6.962], [14.276, 12.573, 10.842], [4.65, 10.96, 14.5], [2.764, 10.383, 5.527], [4.871, 13.275, 14.226], [13.519, 4.334, 4.604], [7.587, 3.743, 14.611], [10.731, 2.2, 12.673], [1.261, 10.362, 12.603], [13.299, 14.881, 13.451], [13.211, 6.079, 7.917], [8.038, 12.42, 13.886], [5.09, 10.855, 5.206], [7.965, 12.618, 4.111], [4.207, 2.675, 4.867], [10.681, 4.918, 1.45], [8.561, 11.859, 6.258], [13.373, 2.313, 5.836], [1.847, 14.569, 12.761], [0.715, 2.443, 3.27], [7.434, 2.931, 6.552], [10.702, 11.732, 1.61], [3.915, 8.828, 2.459]], "Te": [[7.943, 6.977, 6.56], [10.288, 10.111, 6.041], [8.197, 2.149, 12.702], [0.84, 12.992, 9.128], [12.722, 10.3, 2.221], [11.5, 13.775, 2.847], [14.809, 6.801, 11.679], [7.905, 8.088, 10.402], [3.532, 0.116, 11.008], [2.904, 14.598, 15.05], [11.416, 0.803, 14.676], [3.208, 1.821, 7.05], [0.778, 9.032, 14.692], [12.791, 13.513, 6.592], [11.458, 1.191, 10.406], [15.176, 1.141, 12.55], [11.558, 7.67, 9.068], [8.997, 14.794, 3.34], [9.722, 3.818, 5.922], [9.332, 13.579, 7.859], [8.134, 6.1, 13.946], [5.497, 13.083, 4.053], [6.993, 10.113, 14.164], [1.865, 8.566, 3.978], [0.84, 4.648, 4.48], [6.533, 1.765, 4.506], [14.215, 12.949, 14.743], [11.076, 1.391, 6.305], [4.619, 7.43, 0.534], [10.513, 11.985, 14.237], [4.975, 5.403, 8.888], [14.16, 9.885, 6.884], [1.643, 12.649, 5.321], [14.055, 6.637, 1.483], [3.685, 7.683, 11.949], [1.635, 4.85, 14.427], [8.556, 10.768, 2.459], [7.862, 13.41, 11.532], [6.908, 14.066, 0.262], [2.953, 9.521, 7.903], [14.427, 2.543, 1.196], [8.932, 4.346, 9.845], [4.6, 11.284, 10.631], [3.098, 1.787, 2.749], [5.134, 3.427, 14.544], [5.17, 15.138, 7.531], [5.948, 8.831, 3.99], [11.337, 8.238, 14.086], [13.056, 10.38, 11.01], [14.739, 2.476, 7.943], [8.865, 3.191, 1.591], [12.026, 4.374, 12.651], [4.578, 5.212, 4.829], [6.366, 11.1, 7.377], [7.022, 1.626, 8.71], [12.856, 3.981, 9.253], [14.816, 0.606, 4.655], [12.361, 6.345, 5.563], [12.002, 13.806, 11.414], [0.544, 6.462, 7.883], [10.092, 7.044, 2.682], [3.448, 11.105, 1.513]]}}, "run_times": ["melt and quench on a learned NEP in LAMMPS, and an anneal on PET-MAD-S 1.6, 6 runs (100 atoms): 984 to 1,171 s each on 4 vCPUs (AMD EPYC).", "r²SCAN+rVV10 relaxation in VASP, 6 runs (100 atoms): 375 to 989 s each on 16 vCPUs (AMD EPYC, Intel Xeon).", "r²SCAN response to a field in VASP, with no result, 2 runs: 67 to 7,918 s each on 16 vCPUs (AMD EPYC, Intel Xeon).", "r²SCAN+rVV10 elastic constants in VASP, 6 runs (100 atoms): 834 to 1,658 s each on 16 vCPUs (AMD EPYC, Intel Xeon).", "HSE06 levels in VASP, 4 runs (100 atoms): 162 to 227 s each on 16 vCPUs (AMD EPYC, Intel Xeon).", "r²SCAN optical spectrum in VASP, 4 runs (100 atoms): 498 to 1,060 s each on 16 vCPUs (AMD EPYC, Intel Xeon).", "r²SCAN response to a field in VASP, 2 runs (100 atoms): 1,596 to 1,612 s each on 16 vCPUs (Intel Xeon).", "r²SCAN+rVV10 force constants in VASP, 2 runs (100 atoms): 617 to 835 s each on 16 vCPUs (AMD EPYC)."]}